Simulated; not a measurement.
{"formula": "Ni14RhAu", "space_group": "Amm2", "property": "plasma frequency and Fermi velocity", "method": {"name": "r²SCAN", "program": "The DFT code and BoltzTraP2 26.3.1", "known_error": "In our tests on 28 metals, its plasma frequencies missed the measured ones by 13% in the median and were mostly too high, most of all in the magnets Fe and FeSn, at 1.7 and 2.6 times the measured."}, "notes": ["BoltzTraP2 interpolated the bands from 3376 irreducible k-points. The sums over the Fermi surface are at 300 K, without spin–orbit coupling. The plasma frequency is Drude's, unscreened. All electrons are taken to have one mean free path λ, which isn't calculated. Correlations that make electrons heavier are left out.", "These are the figures of the magnetic order that is given, and can change much with that order.", "The remaining notes are on the crystal's structure and ground state.", "r²SCAN can give a metal moments that are too large, or that the real one lacks, and can choose the wrong order."], "values": {"plasma_frequency_eV": 5.1, "rms_fermi_velocity_1e5_m_per_s": 3.48, "resistivity_times_mean_free_path_1e-16_ohm_m2": 8.85, "lowest_plasma_frequency_eV": 4.46, "highest_plasma_frequency_eV": 5.54, "resistivity_times_mean_free_path_along_best_axis_1e-16_ohm_m2": 7.52, "resistivity_times_mean_free_path_along_worst_axis_1e-16_ohm_m2": 11.9, "spin_polarisation_of_current_percent": 49}, "structure": {"cell": {"a": 8.201, "b": 5.105, "c": 8.67}, "sites": [["Ni", "2a", 0, 0, 0], ["Ni", "2a", 0, 0, 0.5007], ["Ni", "4c", 0.2411, 0, 0.1652], ["Ni", "4c", 0.2459, 0, 0.6674], ["Ni", "4d", 0, 0.2486, 0.7495], ["Ni", "4e", 0.5, 0.2491, 0.5869], ["Ni", "8f", 0.2395, 0.2469, 0.9203], ["Rh", "2b", 0.5, 0, 0.8383], ["Au", "2b", 0.5, 0, 0.3373]], "relaxed_in": "r²SCAN", "starting_structure": "a calculated one from the Alexandria database"}, "ground_state": {"method": "r²SCAN", "program": "dft", "energy_above_hull_meV_per_atom": 75, "magnetic_order": "ferromagnetic"}, "notes_on_the_results": {"notes": ["The plasma frequency is 5.54 eV along b, 5.23 along c and 4.46 along a, with a root mean square of 5.10.", "The resistivity times λ is 7.52 × 10⁻¹⁶ Ω m² along b, 8.17 along c and 11.9 along a, with a harmonic mean of 8.85.", "The mean plasma frequency is 4.40 eV for the majority spin and 2.57 eV for the minority spin, which add in squares. In these sums the two spins have 0.16 and 0.77 states per eV and atom, with root-mean-square velocities of 7.36 and 1.93 × 10⁵ m/s. With one relaxation time, the current's spin polarisation is 49%, in favour of the majority spin."]}, "run_times": {"this_property": ["r²SCAN single point with band energies, 30 runs (16 atoms, 1,200 k-points, spin-polarised): from 3.1 min to 8.1 min (both of those: bands at 160 k-points) on 16 vCPUs (Intel Xeon), summing to 2.4 h.", "BoltzTraP2, band interpolation and Boltzmann transport, 4 runs (16 atoms, 34 bands): from 24 s (93 irreducible k-points) to 50 s (1,296 irreducible k-points) on 4 vCPUs (AMD EPYC), summing to 2.2 min.", "BoltzTraP2, band interpolation and Boltzmann transport (16 atoms, 34 bands, 3,376 irreducible k-points): 80 s on 32 vCPUs (AMD EPYC).", "Together these used 39 vCPU-hours."]}}